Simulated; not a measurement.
{"formula": "Mn2F7", "space_group": "P-1", "property": "band gap and magnetic moments under pressure", "method": {"name": "r²SCAN+U+rVV10 (U = 1.7 eV on Mn), from cells of slightly less and more volume with the shape and atoms relaxed, at 0 K", "program": "dft", "known_error": "In our tests of r²SCAN on nine mostly stiff crystals without moments, the gap's dE/d ln V was on average 1.0 eV from the measured one and its dE/dP 7 meV per GPa, though a soft crystal's error per GPa can be many times that, and those tests say nothing of a magnet's slopes."}, "notes": ["Its molecules, chains or layers are only weakly bound to one another, so the modulus, and any slope per GPa, is rough.", "The remaining notes are on the crystal's structure and ground state.", "In our tests on five chlorides and bromides, the gap in r²SCAN with a U was up to 1.5 eV too narrow. We have tested no fluoride, whose gap may be several eV too narrow.", "r²SCAN+U+rVV10 can choose the wrong magnetic order, or give one to a crystal that really has none."], "caution": "Some of these results are doubtful; see the notes after them.", "structure": {"cell": {"a": 5.223, "b": 5.883, "c": 8.281, "alpha": 72.75, "beta": 77.24, "gamma": 85.51}, "sites": [["Mn", "2i", 0.2146, 0.4551, 0.3239], ["Mn", "2i", 0.2796, 0.2954, 0.8119], ["F", "2i", 0.0521, 0.6041, 0.1165], ["F", "2i", 0.1003, 0.1767, 0.3581], ["F", "2i", 0.1685, 0.4051, 0.59], ["F", "2i", 0.1878, 0.0131, 0.8351], ["F", "2i", 0.3625, 0.2364, 0.0098], ["F", "2i", 0.3721, 0.7524, 0.2949], ["F", "2i", 0.4148, 0.609, 0.7472]], "relaxed_in": "r²SCAN+U+rVV10 (U = 1.7 eV on Mn)", "starting_structure": "a calculated one from the Materials Project"}, "values": {"gap_slope_with_pressure_meV_per_GPa": -20.9, "gap_slope_with_log_volume_eV": 0.42, "least_direct_gap_slope_with_log_volume_eV": 0.28, "log_moment_slope_with_log_volume": 0.03, "hydrostatic_bulk_modulus_GPa": 20.0}, "ground_state": {"method": "r²SCAN+U+rVV10", "program": "dft", "energy_above_hull_meV_per_atom": 91, "band_gap_eV": 2.68, "magnetic_order": "antiferromagnetic"}, "notes_on_the_results": {"notes": ["With 2% less and more volume (steps of 0.02 in ln V), and the shape and atoms relaxed, in the same magnetic order, the pressure changes by +0.44 and −0.36 GPa, which is a bulk modulus of 20.0 GPa. Each 1% of volume changes a by −0.01%, b by 0.77% and c by 0.35%, and the angles too.", "The r²SCAN+U+rVV10 gap changes by −7 meV when squeezed and by +10 meV when stretched, so dE/d ln V is 0.42 eV and dE/dP is −20.9 meV per GPa.", "The least direct gap changes by −4 meV when squeezed and by +7 meV when stretched, so its dE/d ln V is 0.28 eV and its dE/dP is −13.8 meV per GPa.", "The integral of the spin density's size, which is 0.81 μB per atom, changes by −0.07% when squeezed and by +0.06% when stretched, so d ln m/d ln V is 0.03.", "A slope of under 1 eV in the volume is within the method's error, so even its sign is unsure.", "The remaining notes are on the crystal's structure and ground state.", "Another structure of this formula, one from the Materials Project in space group P2_1, lies 65 meV per atom below the crystal."]}, "run_times": {"this_property": ["r²SCAN+U+rVV10 relaxation in a fixed cell, 11 runs (36 atoms, 105 k-points, spin-polarised): from 53 s (1 step) to 2.3 min (6 steps) on 16 vCPUs (AMD EPYC), summing to 21 min.", "r²SCAN+U+rVV10 single point with band energies, 3 runs (36 atoms, 105 k-points, spin-polarised): from 51 s to 65 s (both of those: bands at 47 k-points) on 16 vCPUs, summing to 2.9 min.", "Together these used 6.3 vCPU-hours."]}}